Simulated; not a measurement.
{"formula": "CsKEu2Sb2", "space_group": "P4mm", "property": "electric field gradients and quadrupole couplings", "method": {"name": "r²SCAN+rVV10", "program": "dft", "known_error": "In our tests on 74 crystals, none a known magnet or with a U, 83 quadrupole couplings lay typically 10% from the measured ones, but small ones can be far off, and in four salts with nearly degenerate d orbitals Fe's Mössbauer splittings were mostly 1.6 to 3 times too large."}, "notes": ["The gradients are for atoms at rest. Vzz is the tensor's principal value of largest size. A coupling is the size of eQVzz/h, for the isotope's tabulated quadrupole moment Q (Stone, IAEA, INDC(NDS)-0833, 2021). A site's number counts its element's sites in the structure's order.", "Spin–orbit coupling is left out, which can move the gradients at and beside Eu and Sb. In our tests it moved some heavy elements' by next to nothing, and Bi's in Bi₂Se₃ by over half.", "We haven't compared a gradient at Eu with measurement, so the known error doesn't cover it.", "The gradients are those of the magnetic state, whose order, uneven filling of the orbitals or slight distortion can give a site a gradient or an asymmetry that the structure's symmetry forbids. Where it makes a site's atoms differ, the largest is given. An NQR line leaves out the hyperfine field of that order, which would split it.", "The remaining notes are on the crystal's structure and ground state.", "r²SCAN can make the volume of a compound of divalent Eu 5% too small.", "r²SCAN puts europium's filled 4f states too high, so the real gap may be much wider than r²SCAN's.", "With spin–orbit coupling a gap in r²SCAN+rVV10 is usually too narrow, so it needn't be nearer the real one than the gap without.", "r²SCAN+rVV10 can choose the wrong magnetic order, or give one to a crystal that really has none."], "caution": "The crystal's structure or ground state is in some doubt; see the notes after the results.", "structure": {"cell": {"a": 5.492, "c": 8.601}, "sites": [["Cs", "1a", 0, 0, 0], ["K", "1b", 0.5, 0.5, 0.2618], ["Eu", "2c", 0.5, 0, 0.6328], ["Sb", "1a", 0, 0, 0.4321], ["Sb", "1b", 0.5, 0.5, 0.8379]], "relaxed_in": "r²SCAN+rVV10", "starting_structure": "a calculated one from the Open Quantum Materials Database"}, "values": {"sites": {"Cs": {"Vzz_1e21_V_per_m2": 1.33, "asymmetry": 0.0, "isotope": "133Cs", "quadrupole_coupling_size_MHz": 0.111, "highest_NQR_line_MHz": 0.024}, "K": {"Vzz_1e21_V_per_m2": -0.55, "asymmetry": 0.0, "isotope": "39K", "quadrupole_coupling_size_MHz": 0.796, "highest_NQR_line_MHz": 0.398}, "Eu": {"Vzz_1e21_V_per_m2": 5.05, "asymmetry": 0.07, "isotope": "151Eu", "quadrupole_coupling_size_MHz": 110, "highest_NQR_line_MHz": 33.0}, "Sb1": {"Vzz_1e21_V_per_m2": 3.23, "asymmetry": 0.0, "Vzz_axis": "along c", "isotope": "121Sb", "quadrupole_coupling_size_MHz": 42.4, "highest_NQR_line_MHz": 12.7}, "Sb2": {"Vzz_1e21_V_per_m2": 6.84, "asymmetry": 0.0, "Vzz_axis": "along c (towards a neighbouring K)", "isotope": "121Sb", "quadrupole_coupling_size_MHz": 89.8, "highest_NQR_line_MHz": 26.9}}}, "ground_state": {"method": "r²SCAN+rVV10", "program": "dft", "energy_above_hull_meV_per_atom": 45, "magnetic_order": "ferromagnetic", "kind_of_order_is_decided_in_this_method": false}, "notes_on_the_results": {"notes": ["By Löwdin's projections, Sb1's p orbital along the axis of Vzz holds 1.31 electrons, and the two across it 1.39 each on average; Sb2's p orbital along the axis of Vzz holds 1.35 electrons, and the two across it 1.36 each on average. These counts move charge from anions to cations, so they compare only between sites with like neighbours, and to about 0.03 electron. In our tests an imbalance of under 0.2 electron followed the gradient poorly.", "The remaining notes are on the crystal's structure and ground state.", "The magnetic order is undecided, since the lowest states are too close to rank with confidence.", "The gap depends on the order: in r²SCAN+rVV10 and on the same k-points, another state, with opposed spins and no net moment, has a gap that is 0.11 eV wider."]}, "run_times": {"this_property": ["r²SCAN+rVV10 single point with electric field gradients (6 atoms, 256 k-points, spin-polarised): 2.2 min on 4 vCPUs (Intel Xeon).", "r²SCAN+rVV10 single point (6 atoms, 256 k-points, spin-polarised): 4.4 min on 4 vCPUs (Intel Xeon).", "Together these used 26 vCPU-minutes."]}}